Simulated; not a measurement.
{"material": "amorphous SiO₂/largely crystalline HfO₂ with an oxide layer of 50% Li and 50% P", "family": "dipole layers between amorphous silica and largely crystalline hafnia", "design": {"dopant": "Li", "codopant": "P", "share": 50}, "added_cations_1e14_per_cm2": {"Li": 3.63, "P": 3.63}, "method": "Learned potentials made this structure. NEP89 quenched the two films, and PET-MAD relaxed them, and then, with every mass set to 25 u, melted the middle of the stack at 5000 K, held it at 3200 K for 4.5 ps, cooled it to 1400 K in 9 ps and then to 100 K, and relaxed it. r²SCAN at 500 eV (PAW, Γ point, dipole correction) then relaxed it for up to 12 steps, towards 0.12 eV/Å. Atoms tagged 0 stayed where the potentials put them, and those tagged 2 moved as one body. The undoped stacks' and crystalline oxides' values were calculated beforehand in the DFT code, with the same PAW files. A threshold shift is the vacuum step of a blank, which is the same stack with a layer of HfO₂, less this stack's. In trials with P alone, no chain of bonds joined the silica to the hafnia in 3 of 16 cells. The shift of such a cell is that of two separate faces with the oxide between them, and not of a bonded gate stack.", "check_against_measurements": "This method missed its check: for six elements, differences between mean shifts were 0.32 V off, where 0.25 was allowed and predicting no change gives 0.44. That supports a large change's direction, and not its size. The other quantities are unchecked. No measured shift was compared for Li. No measured shift was compared for P.", "limits": "There is no silicon channel, gate metal or fixed charge, and the layer was put at the interface by hand. The potentials have no explicit long-range electrostatics. PET-MAD's energies favour large dipoles more than r²SCAN's do, so it probably exaggerates differences between layers. The slab's free faces can set its gap. The melt's height is fixed by an assumed volume for each oxide, which the added thickness mostly repeats.", "note": "This is one small glass. Its step scatters from glass to glass by 0.6 to 1.2 V, depending on the layer, so only the mean of many is a prediction. A state's shares are as the DFT code divides it among the atoms, and another division would give other shares.", "zero_of_the_shifts": "The blank only adds HfO₂ to HfO₂, which should shift nothing, yet its vacuum step lies 0.26 ± 0.05 V from that of the stack with no layer, for an unknown cause. So the zero of these shifts is unsure by about that much, and those from the blank were mostly more negative than the measured ones.", "threshold_shift_of_all_cells_V": {"mean": -0.717, "standard_error": 0.1, "cells": 127, "mean_from_the_stack_with_no_layer": -0.445}, "r2SCAN": {"vacuum_step_hafnia_less_silica_eV": -1.063, "slab_gap_eV": 3.616, "highest_filled_state_shares": {"O": 0.94, "Si": 0.0, "Hf": 0.06, "P": 0.0, "Li": 0.0}, "lowest_empty_state_shares": {"O": 0.44, "Si": 0.0, "Hf": 0.55, "P": 0.0, "Li": 0.0}, "threshold_shift_V": -0.612, "largest_force_left_eV_per_angstrom": 0.113, "dopants": {"Li": {"effective_coordination_number": 2.77, "oxygen_bond_angstrom": 1.877, "share_of_its_oxygens_on_Si": 0.36, "share_of_its_oxygens_on_Hf": 0.64}, "P": {"effective_coordination_number": 3.87, "oxygen_bond_angstrom": 1.54, "share_of_its_oxygens_on_Si": 0.31, "share_of_its_oxygens_on_Hf": 0.56}}, "Si_O_Si_bridges": 43, "oxygens_on_one_Si": 10, "O_O_bonds": 0}, "structure_from_the_learned_potentials": {"cell_angstrom": [10.5, 10.5, 29.0], "elements": "O O O Si O O O Si Si Si O O O O Si O O O O O O O O O O Si Si O O O Si Si O Si O O Si O O O Si Si Si O Si O O Si O O O O O O O O Si O Si O O Si Si O Si O Si Si O Si O O O Hf O O Hf O O Hf O O O Hf O O Hf Hf Hf O O Hf Hf O O O Hf Hf O O O O O O O Hf O Hf Hf Hf O O O O O O O Hf O O Hf O O Hf O Hf O O O Hf Hf O Hf O O O O O O O O Hf Hf O P O Li Li P O O O O P O O Li O P O O Li O O", "tags": "10011101101011011000001010011010111000100000101001110010001011000011011122122111111212222111221121222212211112121222111122112111111121211222212111111111111111111111", "positions_angstrom": [[8.48, 10.35, 11.856], [8.244, 7.063, 5.185], [1.873, 1.411, 7.004], [2.166, 2.315, 14.496], [0.444, 5.902, 12.39], [2.166, 6.06, 10.132], [1.326, 9.439, 7.273], [6.972, 6.369, 10.911], [0.185, 3.071, 9.402], [7.905, 9.722, 8.48], [7.603, 1.521, 13.853], [9.821, 8.393, 6.463], [7.578, 5.678, 12.24], [1.819, 2.536, 12.943], [4.308, 3.884, 6.393], [1.427, 0.233, 11.702], [5.346, 6.278, 10.947], [9.495, 9.501, 8.81], [7.973, 9.884, 5.269], [5.726, 4.216, 5.67], [7.394, 2.097, 5.537], [3.8, 10.243, 7.498], [10.121, 1.252, 13.284], [7.485, 3.846, 7.586], [7.447, 5.745, 9.492], [7.238, 3.66, 5.973], [0.405, 1.994, 6.753], [1.792, 3.392, 9.261], [8.706, 2.405, 15.947], [1.698, 5.361, 7.74], [4.873, 9.013, 13.178], [2.68, 9.256, 8.121], [4.001, 4.001, 10.624], [2.339, 9.464, 11.302], [0.058, 2.382, 10.888], [7.784, 0.582, 7.599], [1.443, 4.853, 6.209], [3.001, 4.612, 5.699], [5.146, 4.612, 12.974], [8.394, 4.509, 5.195], [8.338, 4.94, 8.444], [3.43, 1.327, 7.394], [1.965, 6.646, 8.679], [0.536, 7.417, 8.736], [7.293, 9.412, 11.256], [4.382, 4.26, 7.997], [9.558, 4.274, 9.41], [0.031, 8.687, 7.866], [7.431, 8.528, 7.442], [2.54, 9.603, 9.702], [3.689, 9.486, 12.174], [6.166, 9.544, 12.376], [0.649, 3.451, 6.116], [0.347, 5.81, 5.406], [6.984, 9.972, 9.77], [4.195, 2.248, 6.306], [9.213, 5.822, 5.721], [9.158, 5.789, 7.348], [4.354, 5.184, 11.706], [9.852, 1.128, 5.873], [3.061, 5.905, 12.371], [0.73, 1.596, 12.127], [8.248, 0.815, 6.045], [3.086, 7.684, 8.06], [8.273, 8.459, 6.026], [10.147, 2.132, 8.149], [1.72, 6.472, 11.658], [3.469, 3.468, 9.204], [3.798, 1.894, 8.866], [8.726, 0.423, 13.343], [1.574, 8.097, 11.651], [7.603, 7.864, 10.966], [9.23, 0.979, 21.54], [5.306, 9.816, 22.24], [5.196, 0.63, 17.746], [4.032, 2.673, 23.438], [5.505, 6.136, 21.928], [0.378, 2.8, 19.943], [9.619, 7.877, 21.171], [2.029, 3.915, 19.66], [7.607, 6.026, 18.094], [5.61, 8.207, 17.221], [2.713, 9.576, 19.326], [2.926, 7.699, 23.184], [3.117, 3.433, 15.295], [1.138, 4.349, 21.745], [5.399, 2.603, 21.898], [7.86, 0.936, 23.076], [0.468, 6.345, 21.728], [7.42, 7.598, 14.587], [7.71, 0.774, 18.453], [6.614, 9.567, 18.337], [2.686, 4.352, 23.047], [3.486, 9.654, 23.633], [8.994, 3.832, 21.294], [8.219, 8.628, 18.924], [0.067, 2.547, 22.004], [4.085, 0.692, 19.439], [6.105, 8.085, 22.729], [6.954, 5.924, 23.425], [3.892, 4.256, 21.402], [6.42, 4.322, 21.521], [8.101, 3.227, 18.795], [8.82, 9.457, 23.038], [1.231, 8.294, 22.275], [9.363, 7.302, 18.222], [9.21, 7.943, 16.23], [4.28, 7.876, 15.728], [9.438, 1.584, 19.055], [8.081, 7.558, 22.599], [4.84, 9.633, 14.683], [9.228, 2.606, 23.557], [5.408, 2.258, 19.792], [1.555, 2.682, 23.61], [1.656, 6.108, 23.489], [1.21, 0.69, 22.069], [5.406, 9.59, 19.999], [8.054, 4.982, 19.84], [0.199, 1.237, 17.662], [4.954, 6.402, 19.682], [10.317, 9.786, 21.476], [3.959, 7.726, 21.526], [10.38, 10.27, 19.594], [6.36, 2.398, 18.027], [6.243, 10.493, 23.815], [6.374, 5.746, 13.998], [7.355, 6.594, 20.947], [2.812, 2.197, 19.322], [5.278, 6.067, 15.708], [3.237, 7.489, 19.433], [1.153, 9.934, 18.024], [2.925, 9.787, 16.695], [7.992, 4.25, 22.923], [3.502, 6.949, 17.518], [6.523, 0.875, 21.511], [1.996, 6.116, 20.12], [0.715, 8.045, 18.183], [6.753, 2.689, 23.406], [9.384, 5.982, 22.935], [3.909, 0.877, 21.562], [4.111, 5.964, 23.447], [5.571, 6.043, 17.775], [2.785, 1.072, 23.208], [5.447, 4.129, 17.823], [7.508, 2.576, 15.077], [1.426, 5.398, 15.495], [0.783, 6.497, 14.196], [5.704, 0.341, 15.765], [8.164, 8.673, 15.37], [7.376, 9.685, 16.192], [8.9, 9.61, 14.304], [2.521, 0.724, 14.641], [0.668, 10.059, 15.838], [1.836, 4.098, 16.066], [9.832, 5.794, 19.606], [6.238, 2.172, 15.847], [9.382, 5.157, 11.947], [2.387, 8.575, 14.649], [2.104, 9.877, 15.386], [4.912, 7.44, 13.627], [0.935, 2.859, 15.496], [10.216, 1.421, 15.928], [7.367, 4.016, 14.551], [1.92, 4.099, 17.581]]}, "structure_after_r2SCAN": {"cell_angstrom": [10.5, 10.5, 29.0], "elements": "O O O Si O O O Si Si Si O O O O Si O O O O O O O O O O Si Si O O O Si Si O Si O O Si O O O Si Si Si O Si O O Si O O O O O O O O Si O Si O O Si Si O Si O Si Si O Si O O O Hf O O Hf O O Hf O O O Hf O O Hf Hf Hf O O Hf Hf O O O Hf Hf O O O O O O O Hf O Hf Hf Hf O O O O O O O Hf O O Hf O O Hf O Hf O O O Hf Hf O Hf O O O O O O O O Hf Hf O P O Li Li P O O O O P O O Li O P O O Li O O", "tags": "10011101101011011000001010011010111000100000101001110010001011000011011122122111111212222111221121222212211112121222111122112111111121211222212111111111111111111111", "positions_angstrom": [[8.568, 10.246, 11.797], [8.244, 7.063, 5.185], [1.873, 1.411, 7.004], [2.272, 2.14, 14.463], [0.457, 5.813, 12.337], [2.193, 6.05, 10.121], [1.326, 9.439, 7.273], [6.969, 6.323, 10.887], [0.188, 3.056, 9.408], [7.905, 9.722, 8.48], [7.68, 1.356, 13.789], [9.821, 8.393, 6.463], [7.614, 5.568, 12.156], [1.904, 2.43, 12.925], [4.308, 3.884, 6.393], [1.496, 0.174, 11.675], [5.346, 6.236, 10.934], [9.495, 9.501, 8.81], [7.973, 9.884, 5.269], [5.726, 4.216, 5.67], [7.394, 2.097, 5.537], [3.8, 10.243, 7.498], [10.203, 1.136, 13.26], [7.485, 3.846, 7.586], [7.422, 5.747, 9.446], [7.238, 3.66, 5.973], [0.405, 1.994, 6.753], [1.786, 3.394, 9.246], [8.832, 2.262, 15.846], [1.698, 5.361, 7.74], [4.946, 8.895, 13.15], [2.68, 9.256, 8.121], [3.994, 3.974, 10.618], [2.393, 9.395, 11.299], [0.102, 2.337, 10.887], [7.784, 0.582, 7.599], [1.443, 4.853, 6.209], [3.001, 4.612, 5.699], [5.176, 4.517, 12.929], [8.394, 4.509, 5.195], [8.338, 4.94, 8.444], [3.43, 1.327, 7.394], [1.965, 6.646, 8.679], [0.536, 7.417, 8.736], [7.332, 9.355, 11.238], [4.382, 4.26, 7.997], [9.553, 4.261, 9.422], [0.031, 8.687, 7.866], [7.431, 8.528, 7.442], [2.567, 9.571, 9.702], [3.764, 9.375, 12.138], [6.235, 9.492, 12.381], [0.649, 3.451, 6.116], [0.347, 5.81, 5.406], [6.982, 9.939, 9.77], [4.195, 2.248, 6.306], [9.213, 5.822, 5.721], [9.158, 5.789, 7.348], [4.366, 5.142, 11.701], [9.852, 1.128, 5.873], [3.076, 5.858, 12.372], [0.796, 1.528, 12.108], [8.248, 0.815, 6.045], [3.086, 7.684, 8.06], [8.273, 8.459, 6.026], [10.147, 2.132, 8.149], [1.74, 6.428, 11.652], [3.465, 3.463, 9.196], [3.798, 1.894, 8.866], [8.822, 0.282, 13.293], [1.594, 8.05, 11.657], [7.614, 7.806, 10.948], [9.344, 0.716, 21.466], [5.421, 9.552, 22.167], [5.32, 0.388, 17.672], [4.147, 2.41, 23.365], [5.62, 5.873, 21.854], [0.507, 2.539, 19.882], [9.738, 7.62, 21.086], [2.149, 3.666, 19.607], [7.722, 5.785, 18.014], [5.751, 7.98, 17.133], [2.822, 9.331, 19.245], [3.04, 7.435, 23.111], [3.23, 3.252, 15.255], [1.252, 4.086, 21.672], [5.514, 2.34, 21.824], [7.974, 0.673, 23.003], [0.583, 6.082, 21.654], [7.536, 7.421, 14.506], [7.832, 0.531, 18.381], [6.739, 9.332, 18.266], [2.8, 4.089, 22.974], [3.601, 9.39, 23.56], [9.114, 3.582, 21.22], [8.349, 8.378, 18.831], [0.182, 2.284, 21.931], [4.203, 0.442, 19.361], [6.22, 7.821, 22.656], [7.069, 5.66, 23.352], [4.007, 3.993, 21.329], [6.535, 4.058, 21.448], [8.224, 2.984, 18.719], [8.934, 9.194, 22.965], [1.346, 8.03, 22.202], [9.473, 7.047, 18.123], [9.333, 7.744, 16.131], [4.379, 7.686, 15.683], [9.553, 1.336, 19.002], [8.195, 7.294, 22.526], [4.913, 9.481, 14.661], [9.343, 2.343, 23.484], [5.537, 1.994, 19.725], [1.669, 2.419, 23.537], [1.771, 5.844, 23.416], [1.324, 0.427, 21.996], [5.519, 9.334, 19.923], [8.181, 4.732, 19.754], [0.288, 1.005, 17.596], [5.07, 6.162, 19.597], [10.432, 9.523, 21.403], [4.074, 7.463, 21.453], [10.501, 10.022, 19.525], [6.488, 2.162, 17.972], [6.358, 10.23, 23.742], [6.463, 5.589, 13.942], [7.478, 6.324, 20.876], [2.933, 1.951, 19.235], [5.364, 5.867, 15.64], [3.357, 7.257, 19.377], [1.254, 9.696, 17.954], [3.04, 9.59, 16.627], [8.107, 3.986, 22.85], [3.624, 6.749, 17.451], [6.638, 0.612, 21.438], [2.117, 5.871, 20.05], [0.815, 7.815, 18.09], [6.868, 2.425, 23.333], [9.499, 5.719, 22.862], [4.024, 0.614, 21.489], [4.225, 5.701, 23.374], [5.69, 5.81, 17.698], [2.9, 0.809, 23.135], [5.582, 3.901, 17.791], [7.614, 2.415, 15.008], [1.532, 5.206, 15.465], [0.765, 6.262, 14.183], [5.822, 0.169, 15.715], [8.284, 8.493, 15.287], [7.501, 9.493, 16.124], [9.004, 9.447, 14.224], [2.614, 0.549, 14.578], [0.781, 9.858, 15.765], [1.947, 3.908, 16.031], [9.952, 5.537, 19.503], [6.363, 1.996, 15.793], [9.413, 5.078, 11.793], [2.494, 8.396, 14.572], [2.215, 9.687, 15.32], [5.036, 7.313, 13.557], [1.044, 2.672, 15.473], [10.316, 1.222, 15.868], [7.443, 3.845, 14.462], [2.056, 3.898, 17.54]]}, "run_times": ["melt and quench of 2 cells with the learned potential PET-MAD, 64 runs (164 atoms): 2,331 to 5,961 s each on 4 vCPUs (AMD EPYC, Intel Xeon).", "r²SCAN relaxation, 128 runs (164 atoms): 110 to 1,378 s each on 16 vCPUs (AMD EPYC, Intel Xeon).", "HSE06 single point, 4 runs (164 atoms): 411 to 694 s each on 16 vCPUs (AMD EPYC, Intel Xeon)."]}